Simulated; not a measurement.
{"series": "Sc through openings in monolayer 1H-MoSe₂", "what_changes": "the opening", "about": "These values are gathered from the members' own records, and the series may have further members that aren't given here. A pair of members is compared in the methods that have both. The methods disagree on it if two put it in opposite orders, each by more than any stated margin, and it's otherwise too close to tell if one is within that margin. Signs are counted likewise. A percentage is null where the mean size is within the margin. Agreement between methods doesn't show that they're right.", "quantities": [{"quantity": "the barrier for one neutral atom to pass through, from where it lands on the upper face (0 where it falls into the opening; a low one can hide a deep trap, as it leaves out the energy to get away), in eV", "methods_and_checks": ["Plane-wave PAW DFT in our DFT code, on a neutral, free-standing sheet. r²SCAN+rVV10 (in TaS₂ and NbS₂, rev-vdW-DF2) relaxed the minima and paths, which the learned potential PET-MAD-S 1.6 proposed, and the other functionals are single points at its structures. The barriers are unchecked, as we found no measured one for a metal's passage through a known opening. Against related measurements, mostly on supported sheets or bulk crystals, r²SCAN+rVV10 missed two of our marks. Taking a top under the free atom's energy plus 0.3 eV as passable, it gave 4 of 5 reported outcomes (3 of them inferred with DFT's help), but not the only one that was blocked, Au at bilayer silica. For K on graphene it gave a binding 46% (0.46 eV) stronger, and a height just over 7% lower, than those on graphite, against marks of 25% and 7%. It met our marks on 6 bond lengths in graphene's holes (1.2% off on average; 4 are EXAFS fits of N-doped carbon powders) and on adatoms' sites and magnetism (5 of 6 right, but not Co's site). The search can miss a lower path or minimum. A second one, with other random starts and twice the effort, moved 5 of 58 random cases' barriers by over 0.1 eV: one down by 0.4 eV (53%), and four up by 8 to 14%. Another learned potential led DFT to a barrier over 0.1 eV lower in 2 of 27 (by 4 to 5%), and to such a deeper minimum in 1 of 28 (by 7% of its binding). Cells about twice as large moved 10 barriers by 0.05 eV on average (1.5% of their mean, but 45% of the smallest), and their binding energies by up to 7%, though the cases that depend most on the k-mesh weren't among them. In 4 cases VASP, on the same structures, differed by up to 0.02 eV in the barrier (at most 8%) and up to 0.13 eV in the binding energy (29% of that one)."], "members": [{"member": "O in place of one Se of the upper face", "note": "On the way from below the atom meets a trap, out of which it has to climb about 2.2 eV in r²SCAN+rVV10, more than the barrier from that side.", "r²SCAN+rVV10": 2.72, "HSE06+rVV10": 2.74, "rev-vdW-DF2": 2.72, "RPBE": 2.58}, {"member": "no defect", "note": "A trap lies on the path, out of which the atom has to climb about 1.8 eV in r²SCAN+rVV10, more than the barrier from above. In r²SCAN+rVV10 the cell's moment is 3 μB at the upper landing and 1 at the top, so the barrier assumes that the spin changes freely on the way.", "r²SCAN+rVV10": 1.16, "HSE06+rVV10": 0.78, "rev-vdW-DF2": 1.16, "RPBE": 1.27}, {"member": "one Mo vacancy", "note": "From above the atom relaxes as far as it does from below, so no barrier was found on the way in. What holds it back is the depth of its minimum. In r²SCAN+rVV10 the opening holds the atom 8.5 eV more tightly than the perfect sheet does, so getting away costs more than passing.", "r²SCAN+rVV10": 0.0}, {"member": "one Se vacancy in the upper face", "r²SCAN+rVV10": 3.83, "HSE06+rVV10": 3.64, "rev-vdW-DF2": 3.76, "RPBE": 3.94}, {"member": "two Se vacancies, one in each face and as close as they can be", "note": "In r²SCAN+rVV10 the opening holds the atom 2.7 eV more tightly than the perfect sheet does, so getting away costs more than passing.", "r²SCAN+rVV10": 2.16, "HSE06+rVV10": 1.64, "rev-vdW-DF2": 2.26, "RPBE": 2.43}, {"member": "a vacancy of one Mo and three of its Se neighbours (cut from the upper face)", "note": "In r²SCAN+rVV10 the opening holds the atom 4.4 eV more tightly than the perfect sheet does, so getting away costs more than passing.", "r²SCAN+rVV10": 0.39, "HSE06+rVV10": 0.39, "rev-vdW-DF2": 0.37, "RPBE": 0.33}, {"member": "two neighbouring empty Se columns", "note": "A trap lies on the path, out of which the atom has to climb about 1.4 eV in r²SCAN+rVV10, more than the barrier from above. In r²SCAN+rVV10 the opening holds the atom 3.8 eV more tightly than the perfect sheet does, so getting away costs more than passing.", "HSE06+rVV10": 0.72, "rev-vdW-DF2": 0.87, "RPBE": 1.15}]}, {"quantity": "the atom's binding energy in the deepest minimum that was found at the opening with the sheet's atoms in their places, from the free atom (positive where it binds), in eV", "methods_and_checks": ["Plane-wave PAW DFT in our DFT code, on a neutral, free-standing sheet. r²SCAN+rVV10 (in TaS₂ and NbS₂, rev-vdW-DF2) relaxed the minima and paths, which the learned potential PET-MAD-S 1.6 proposed, and the other functionals are single points at its structures. The barriers are unchecked, as we found no measured one for a metal's passage through a known opening. Against related measurements, mostly on supported sheets or bulk crystals, r²SCAN+rVV10 missed two of our marks. Taking a top under the free atom's energy plus 0.3 eV as passable, it gave 4 of 5 reported outcomes (3 of them inferred with DFT's help), but not the only one that was blocked, Au at bilayer silica. For K on graphene it gave a binding 46% (0.46 eV) stronger, and a height just over 7% lower, than those on graphite, against marks of 25% and 7%. It met our marks on 6 bond lengths in graphene's holes (1.2% off on average; 4 are EXAFS fits of N-doped carbon powders) and on adatoms' sites and magnetism (5 of 6 right, but not Co's site). The search can miss a lower path or minimum. A second one, with other random starts and twice the effort, moved 5 of 58 random cases' barriers by over 0.1 eV: one down by 0.4 eV (53%), and four up by 8 to 14%. Another learned potential led DFT to a barrier over 0.1 eV lower in 2 of 27 (by 4 to 5%), and to such a deeper minimum in 1 of 28 (by 7% of its binding). Cells about twice as large moved 10 barriers by 0.05 eV on average (1.5% of their mean, but 45% of the smallest), and their binding energies by up to 7%, though the cases that depend most on the k-mesh weren't among them. In 4 cases VASP, on the same structures, differed by up to 0.02 eV in the barrier (at most 8%) and up to 0.13 eV in the binding energy (29% of that one)."], "members": [{"member": "O in place of one Se of the upper face", "r²SCAN+rVV10": 3.74, "HSE06+rVV10": 3.73, "rev-vdW-DF2": 3.52, "RPBE": 2.73}, {"member": "no defect", "note": "In r²SCAN+rVV10 a minimum with an atom of the sheet out of its place lies 0.71 eV deeper.", "r²SCAN+rVV10": 2.0, "HSE06+rVV10": 1.61, "rev-vdW-DF2": 1.89, "RPBE": 1.3}, {"member": "one Mo vacancy", "r²SCAN+rVV10": 10.52, "HSE06+rVV10": 10.74, "rev-vdW-DF2": 9.92, "RPBE": 9.17}, {"member": "one Se vacancy in the upper face", "r²SCAN+rVV10": 5.3, "HSE06+rVV10": 5.26, "rev-vdW-DF2": 5.05, "RPBE": 4.37}, {"member": "two Se vacancies, one in each face and as close as they can be", "r²SCAN+rVV10": 4.68, "HSE06+rVV10": 4.64, "rev-vdW-DF2": 4.46, "RPBE": 3.78}, {"member": "a vacancy of one Mo and three of its Se neighbours (cut from the upper face)", "r²SCAN+rVV10": 6.44, "HSE06+rVV10": 6.38, "rev-vdW-DF2": 6.18, "RPBE": 5.6}, {"member": "two neighbouring empty Se columns", "r²SCAN+rVV10": 5.85, "HSE06+rVV10": 5.75, "rev-vdW-DF2": 5.58, "RPBE": 4.82}]}]}